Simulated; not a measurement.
{"formula": "Eu(BF4)Cl", "space_group": "Pmn2_1", "property": "Mössbauer parameters", "of": {"nucleus": "151Eu"}, "method": {"name": "r²SCAN", "program": "dft", "known_error": "In our tests its isomer shifts missed 26 measured ones by 1.3 mm/s on average, of a range of 14."}, "notes": ["The parameters are for atoms at rest. Velocities are for the γ ray of 21.54 keV. The coupling is eQVzz, for the ground level's tabulated quadrupole moment Q of +903 mb (Stone, IAEA, INDC(NDS)-0833, 2021).", "The isomer shift is against EuF₃, from the density at the nucleus by a straight line that is fitted to the measured shifts of 26 sites. It spreads the shifts of Eu(II) about half as widely again as they are measured. For Eu(III) it has held only in oxides and a fluoride. Beside Cl and Br, r²SCAN left that ion partly divalent, and its shift 4 mm/s too low. We haven't compared this nucleus's calculated couplings with measured ones.", "Spin–orbit coupling is left out, which can move the gradients at and beside Eu. In our tests it moved some heavy elements' by next to nothing, and Bi's in Bi₂Se₃ by over half.", "The gradients are those of the magnetic state, whose order, uneven filling of the orbitals or slight distortion can give a site a gradient or an asymmetry that the structure's symmetry forbids.", "The remaining notes are on the crystal's structure and ground state.", "r²SCAN can make the volume of a compound of divalent Eu 5% too small.", "r²SCAN puts europium's filled 4f states too high, so the real gap may be much wider than r²SCAN's.", "r²SCAN can choose the wrong magnetic order, or give one to a crystal that really has none."], "caution": "The crystal's structure or ground state is in some doubt; see the notes after the results.", "values": {"sites": {"Eu": {"isomer_shift_mm_per_s": -15.8, "quadrupole_coupling_mm_per_s": -5.67, "Vzz_1e21_V_per_m2": -4.51, "asymmetry": 0.19, "Vzz_axis": "at 14° to its shortest bond (to F)"}}}, "structure": {"cell": {"a": 5.097, "b": 8.903, "c": 4.412}, "sites": [["Eu", "2a", 0, 0.1985, 0], ["B", "2a", 0, 0.6289, 0.0827], ["Cl", "2a", 0, 0.973, 0.4977], ["F", "2a", 0, 0.4821, 0.9767], ["F", "2a", 0, 0.6341, 0.3973], ["F", "4b", 0.2274, 0.7045, 0.9793]], "relaxed_in": "r²SCAN", "starting_structure": "a guess, made by putting other elements into another crystal's structure, and relaxing or resizing it with learned potentials"}, "ground_state": {"method": "r²SCAN", "program": "dft", "energy_above_hull_meV_per_atom": 0, "magnetic_order": "ferromagnetic", "kind_of_order_is_decided_in_this_method": false}, "notes_on_the_results": {"notes": ["No hyperfine field is given, since in our tests at Eu and Gd its contact part was 3 to 8 times the whole measured field.", "The remaining notes are on the crystal's structure and ground state.", "The magnetic order is undecided, since the lowest states are too close to rank with confidence.", "The gap depends on the order: in r²SCAN and on the same k-points, another state, with opposed spins and no net moment, has a gap that is 0.07 eV wider."]}, "run_times": {"this_property": ["r²SCAN single point with electric field gradients (14 atoms, 320 k-points, spin-polarised): 47 s on 16 vCPUs (Intel Xeon)."]}}